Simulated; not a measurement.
{"title": "P(SiH₃)₃(g) + Cl* → P(SiH₃)₂* + SiH₃Cl(g), at a surface Ge atom on Cl-covered Ge(111)", "sort": "exchange with a surface group", "process": "epitaxy on Ge from the vapour, or its doping, pretreatment or contamination", "equation": "P(SiH₃)₃(g) + Cl* → P(SiH₃)₂* + SiH₃Cl(g)", "surface": "Cl-covered Ge(111): unreconstructed. Each dangling bond bears Cl. The site is a surface Ge atom. In the equation, * marks a group on the surface.", "molecules": ["trisilylphosphine"], "series": [{"series": "exchange with a surface group, as the reaction changes (crystal: Ge; face: (111); cover of the other sites: Cl; at a surface Ge atom)", "what_changes": "the reaction", "here": "P(SiH₃)₃(g) + Cl* → P(SiH₃)₂* + SiH₃Cl(g)"}, {"series": "exchange with a surface group, as the crystal changes (reaction: P(SiH₃)₃(g) + Cl* → P(SiH₃)₂* + SiH₃Cl(g); face: (111); cover of the other sites: Cl)", "what_changes": "the crystal", "here": "Ge, at a surface Ge atom"}, {"series": "exchange with a surface group, as the face changes (reaction: P(SiH₃)₃(g) + Cl* → P(SiH₃)₂* + SiH₃Cl(g); crystal: Ge; cover of the other sites: Cl; at a surface Ge atom)", "what_changes": "the face", "here": "(111)"}], "method": {"slab": "The slab has 8 atomic layers, and was built at the bulk's r²SCAN+rVV10 lattice constants. Its lowest two layers are held, as is the underside's ending of H. The top's reconstruction and cover were chosen, and weren't tested against others. For this record DFT relaxed all but the 27 held atoms of the slab's 90 (Ge₇₂H₉Cl₉), in a periodic cell of 12.00 by 12.00 Å at 120° (1.25 nm²) that is 32.5 Å high.", "dft": "Plane-wave PAW DFT in our DFT code, with a cutoff of 510 eV (around which the plane waves fade out), a 2×2 mesh of k-points shifted from Γ by 0.5 and 0.5 of a step, Gaussian smearing of 0.02 eV and a dipole correction. Each gas is one molecule in a box, at the same cutoff. Structures were converged on r²SCAN+rVV10's own forces, to 0.03 eV/Å unless a doubt says otherwise, by our optimiser, in which a learned potential only chooses the next point. Each energy is then a single point with a search for lower electronic states, magnetic ones included. The values in HSE06-D3(BJ), rev-vdW-DF2 and RPBE are such single points on r²SCAN+rVV10's structures, and not those methods' own minima or saddles. RPBE has no dispersion term, so can put a state that dispersion binds, as it does a large adsorbed molecule, far too high.", "search": "Paths were searched with the potential PET-MAD (PET-MAD-S 1.6, learned from r²SCAN without spin), with D3(BJ) added. From 1 choice of reacting atoms it relaxed 112 poses with the bonds half made, tried to climb from 17 of them to saddles, and drove the bonds from 10 other starts, and found 20 paths, repeats included. 3 of the lowest paths were then tried in DFT. The record gives one that runs downhill from the gas if there is one, and otherwise the lowest, preferring those without side reactions. Each saddle has a negative curvature in DFT, and was followed down on both sides. A lower path, or another reaction altogether, may exist. Any barrier between the gas and the path's start wasn't searched for in DFT.", "clusters": "A value “on a cluster” is the slab's in HSE06-D3(BJ), plus the named method's less HSE06-D3(BJ)'s on H18ClGe4PSi3, which is cut from each structure around the reacting atoms, with H on its 9 cut bonds. A gas is its own cluster. Those runs are our DFT code's, all-electron and scalar-relativistic, with the functionals in x2c-TZVPPall with added diffuse functions, and with no counterpoise correction. CCSD(T) is on restricted Hartree–Fock orbitals, with a frozen core and frozen natural orbitals, in x2c-TZVPPall, and MP2 adds the step to x2c-QZVPPall with diffuse functions, without extrapolating. Whatever the cluster leaves out, such as most of a molecule's binding by dispersion, stays the hybrid's.", "zero_point_terms": "They are harmonic, from the vibrations of 18 atoms at and around the reacting bonds, with all the others held. Each is for r²SCAN+rVV10's own states, and needn't suit a method whose value is between others.", "warnings": "The optimiser's points go through the program's interface for dynamics, which can warn of a trajectory's energy whenever the search jumps to an unrelated structure. A real change of electronic state at a given structure shows against its single point, and is then listed as a doubt."}, "known_errors": ["This sort of step hasn't been checked against measurements. Where 17 of our saddles' energies from the gas were set against experiments, mostly for small molecules on silicon and metals, r²SCAN+rVV10 was off by 0.38 eV on average (70% of their mean size), and too low in 16. On the same structures the error was 0.30 eV (55%) in rev-vdW-DF2, 0.28 eV (51%) in RPBE.", "In 94 random steps of this kind, a second search with two to four times the tries found a path more than 0.1 eV lower, or one with no barrier, in 6, where barriers averaged 1.0 eV. Six slower ones hadn't ended, and neither search can find a mechanism that wasn't among its routes.", "On our structures, mostly of non-metals, VASP's single points repeated 133 of r²SCAN+rVV10's barriers to 0.008 eV on average (1% of their mean size), and 159 reaction energies to 0.012 eV (1%). A finer k-mesh moved such values by under 0.01 eV on average (under 1%), and by 0.17 eV at most.", "Energies are electronic ones, extrapolated to no smearing, with no zero-point, thermal or entropy terms and no spin–orbit coupling. They hold for this slab and coverage, and the slab's size wasn't varied for this case."], "doubts": ["Some of these results are doubtful; see the notes after them."], "reacting_bonds": {"site_and_mechanism": "the two bonds swap partners", "bonds_to_form": ["P91–Ge5", "Si92–Cl89"], "bonds_to_break": ["P91–Si92", "Ge5–Cl89"]}, "outcome": "One saddle was found on the path.", "values": [{"quantity": "barrier, for a part of the step", "definition": "The energy of the saddle less that of the path's start.", "eV": {"r²SCAN+rVV10": 1.89, "CCSD(T) on a cluster": 1.97, "HSE06-D3(BJ)": 1.76, "rev-vdW-DF2": 1.77, "RPBE": 3.31, "ωB97M-V on a cluster": 1.91}, "agreement": "The slab's 3 methods with dispersion span 0.13 eV, or 7% of r²SCAN+rVV10's value.", "zero_point_term_to_add_eV": {"r²SCAN+rVV10": 0.08}}, {"quantity": "saddle's energy from the gas, for a part of the step", "definition": "The energy of the saddle less that of the reactants apart. It's negative where the saddle lies below the gas's level.", "eV": {"r²SCAN+rVV10": 1.58, "CCSD(T) on a cluster": 1.55, "HSE06-D3(BJ)": 1.33, "rev-vdW-DF2": 1.46, "RPBE": 3.49, "ωB97M-V on a cluster": 1.51}, "agreement": "The slab's 3 methods with dispersion agree on the sign, and span 0.25 eV, or 16% of r²SCAN+rVV10's value. RPBE, without dispersion, has the same sign as r²SCAN+rVV10.", "zero_point_term_to_add_eV": {"r²SCAN+rVV10": 0.08}}, {"quantity": "reverse barrier, for a part of the step", "definition": "The energy of the saddle less that of the path's end.", "eV": {"r²SCAN+rVV10": 1.79, "CCSD(T) on a cluster": 1.97, "HSE06-D3(BJ)": 1.76, "rev-vdW-DF2": 1.7, "RPBE": 2.54, "ωB97M-V on a cluster": 1.88}, "agreement": "The slab's 3 methods with dispersion span 0.09 eV, or 5% of r²SCAN+rVV10's value.", "zero_point_term_to_add_eV": {"r²SCAN+rVV10": 0.02}}, {"quantity": "largest rise", "definition": "Each method's own largest rise from one state to a later one, between the reactants and the products, among the states that it calculated. In r²SCAN+rVV10 it's from the path's start to the saddle.", "eV": {"r²SCAN+rVV10": 1.89, "CCSD(T) on a cluster": 1.97, "HSE06-D3(BJ)": 1.76, "rev-vdW-DF2": 1.77, "RPBE": 3.49, "ωB97M-V on a cluster": 1.91}, "agreement": "The slab's 3 methods with dispersion span 0.13 eV, or 7% of r²SCAN+rVV10's value.", "zero_point_term_to_add_eV": {"r²SCAN+rVV10": 0.08}}, {"quantity": "adsorption energy", "definition": "The energy of the path's start less that of the reactants apart. It's negative where the gas binds, before it reacts. Only places near the reacting sites were searched.", "eV": {"r²SCAN+rVV10": -0.31, "CCSD(T) on a cluster": -0.41, "HSE06-D3(BJ)": -0.43, "rev-vdW-DF2": -0.31, "RPBE": 0.18, "ωB97M-V on a cluster": -0.4}, "agreement": "The slab's 3 methods with dispersion agree on the sign, and span 0.12 eV, or 39% of r²SCAN+rVV10's value. RPBE, without dispersion, has the opposite sign to r²SCAN+rVV10.", "zero_point_term_to_add_eV": {"r²SCAN+rVV10": 0.0}}, {"quantity": "reaction energy", "definition": "The energy of the products apart less that of the reactants apart. It's negative where the step releases energy. The surface after was relaxed from this path's end, and may not be in its lowest form.", "eV": {"r²SCAN+rVV10": 0.01, "CCSD(T) on a cluster": -0.17, "HSE06-D3(BJ)": -0.14, "rev-vdW-DF2": -0.03, "RPBE": 0.8, "ωB97M-V on a cluster": -0.12}, "agreement": "The slab's 3 methods with dispersion lie on both sides of zero, and span 0.15 eV.", "zero_point_term_to_add_eV": {"r²SCAN+rVV10": 0.05}}, {"quantity": "reaction energy before anything leaves", "definition": "The energy of the path's end less that of the reactants apart.", "eV": {"r²SCAN+rVV10": -0.21, "CCSD(T) on a cluster": -0.42, "HSE06-D3(BJ)": -0.43, "rev-vdW-DF2": -0.24, "RPBE": 0.95, "ωB97M-V on a cluster": -0.37}, "agreement": "The slab's 3 methods with dispersion agree on the sign, and span 0.22 eV, or 105% of r²SCAN+rVV10's value. RPBE, without dispersion, has the opposite sign to r²SCAN+rVV10.", "zero_point_term_to_add_eV": {"r²SCAN+rVV10": 0.06}}, {"quantity": "desorption energy of what leaves", "definition": "The energy of the products apart less that of the path's end. It includes the surface's relaxation afterwards, and no barrier to it was searched for.", "eV": {"r²SCAN+rVV10": 0.22, "CCSD(T) on a cluster": 0.25, "HSE06-D3(BJ)": 0.29, "rev-vdW-DF2": 0.21, "RPBE": -0.15, "ωB97M-V on a cluster": 0.25}, "agreement": "The slab's 3 methods with dispersion agree on the sign, and span 0.08 eV, or 36% of r²SCAN+rVV10's value. RPBE, without dispersion, has the opposite sign to r²SCAN+rVV10.", "zero_point_term_to_add_eV": {"r²SCAN+rVV10": -0.02}}], "notes": ["Where two minima follow each other on the path, the saddle between them wasn't located. They can differ in conformation or in bonding.", "No rate is given, since the barrier or the vibrations that were calculated don't support one."], "states": {"about": "All of these are r²SCAN+rVV10's, unless a key names another method. An atom's number is its place in the cell, and a bonded neighbour is any atom within about 1.3 times the sum of the covalent radii, which at a saddle can be a mere contact. Energies count from the surface before the step, with any arriving gas far away. An imaginary wavenumber is from DFT's curvature along a direction that the optimiser's model gave, so its size is a lower limit. Stiff vibrations are the harmonic ones above 1300 cm⁻¹, of the atoms around the reacting bonds alone. Bader's charges are left out where their basins were doubtful, and on a slab with covalent bonds between like atoms, where their signs can mislead. Löwdin's are on another scale, and are too positive by the electrons that their orbitals miss, as their mean shows. A slab's gap and edges are those of the whole thin slab at its k-points, surface states and underside included, so they aren't the material's own. Those points omit Γ, so they can overstate even the slab's gap, and serve only to compare states. Where a molecule has no bound empty level, its LUMO is a state of its box. The dipole is the whole cell's, and is positive where its positive end is on top.", "in_order": [{"state": "the surface before the step", "is": "a minimum", "lengths_Å": {"Ge5–Cl89": 2.15}, "bonded_neighbours_Å": {"Ge5": "Cl89 2.15, Ge18 2.44, Ge14 2.44, Ge17 2.44", "Cl89": "Ge5 2.15"}, "loewdin_charges_e": {"Ge5": 0.34, "Cl89": -0.19, "mean of all atoms": 0.03}, "gap_eV": {"r²SCAN+rVV10": 1.17, "HSE06-D3(BJ)": 1.54}, "band_edges_from_the_vacuum_eV": {"r²SCAN+rVV10": {"highest_filled": -6.24, "lowest_empty": -5.07}, "HSE06-D3(BJ)": {"highest_filled": -6.49, "lowest_empty": -4.95}}, "dipole_e_Å": -1.17}, {"state": "the arriving gas", "is": "a molecule of Si₃PH₉", "lengths_Å": {"P91–Si92": 2.25}, "bonded_neighbours_Å": {"P91": "Si92 2.25, Si100 2.25, Si96 2.25", "Si92": "H95 1.48, H93 1.48, H94 1.49, P91 2.25"}, "loewdin_charges_e": {"P91": -0.25, "Si92": 0.53, "mean of all atoms": 0.05}, "homo_lumo_gap_eV": {"r²SCAN+rVV10": 5.89, "HSE06-D3(BJ)": 6.32}}, {"state": "the path's start", "is": "a minimum", "energy_eV": -0.31, "lengths_Å": {"P91–Ge5": 5.59, "Si92–Cl89": 5.16, "P91–Si92": 2.24, "Ge5–Cl89": 2.15}, "bonded_neighbours_Å": {"Ge5": "Cl89 2.15, Ge14 2.44, Ge18 2.44, Ge17 2.44", "Cl89": "Ge5 2.15", "P91": "Si92 2.24, Si96 2.25, Si100 2.25", "Si92": "H94 1.48, H95 1.48, H93 1.49, P91 2.24"}, "loewdin_charges_e": {"Ge5": 0.34, "Cl89": -0.19, "P91": -0.25, "Si92": 0.52, "mean of all atoms": 0.03}, "gap_eV": {"r²SCAN+rVV10": 1.17, "HSE06-D3(BJ)": 1.54}, "dipole_e_Å": -1.1}, {"state": "intermediate 1", "is": "a minimum", "energy_eV": 1.14, "lengths_Å": {"P91–Ge5": 2.52, "Si92–Cl89": 2.95, "P91–Si92": 2.3, "Ge5–Cl89": 2.91}}, {"state": "the saddle", "is": "a saddle", "energy_eV": 1.58, "lengths_Å": {"P91–Ge5": 2.42, "Si92–Cl89": 2.27, "P91–Si92": 2.49, "Ge5–Cl89": 3.36}, "angles_deg": {"Si92–P91–Ge5": 116, "Cl89–Ge5–P91": 59, "P91–Si92–Cl89": 76, "Ge5–Cl89–Si92": 93}, "imaginary_wavenumber_per_cm": 174, "bonded_neighbours_Å": {"Ge5": "P91 2.42, Ge18 2.47, Ge17 2.48, Ge14 2.50", "Cl89": "Si92 2.27", "P91": "Si100 2.26, Si96 2.28, Si92 2.49, Ge5 2.42", "Si92": "H94 1.47, H95 1.49, H93 1.51, Cl89 2.27, P91 2.49"}, "loewdin_charges_e": {"Ge5": 0.15, "Cl89": -0.33, "P91": -0.06, "Si92": 0.64, "mean of all atoms": 0.03}, "gap_eV": {"r²SCAN+rVV10": 1.13, "HSE06-D3(BJ)": 1.51}, "dipole_e_Å": -0.79}, {"state": "the path's end", "is": "a minimum", "energy_eV": -0.21, "lengths_Å": {"P91–Ge5": 2.34, "Si92–Cl89": 2.05, "P91–Si92": 4.28, "Ge5–Cl89": 6.69}, "bonded_neighbours_Å": {"Ge5": "P91 2.34, Ge17 2.46, Ge18 2.47, Ge14 2.47", "Cl89": "Si92 2.05", "P91": "Si100 2.25, Si96 2.26, Ge5 2.34", "Si92": "H95 1.48, H93 1.48, H94 1.48, Cl89 2.05"}, "loewdin_charges_e": {"Ge5": 0.13, "Cl89": -0.25, "P91": -0.17, "Si92": 0.78, "mean of all atoms": 0.03}, "gap_eV": {"r²SCAN+rVV10": 1.18, "HSE06-D3(BJ)": 1.55}, "dipole_e_Å": -0.8}, {"state": "the surface after the step", "is": "a minimum", "lengths_Å": {"P91–Ge5": 2.34}, "stiff_vibrations_per_cm": [2187, 2217, 2229, 2253, 2273, 2301], "bonded_neighbours_Å": {"Ge5": "P91 2.34, Ge17 2.46, Ge18 2.47, Ge14 2.47", "P91": "Si100 2.25, Si96 2.26, Ge5 2.34"}, "loewdin_charges_e": {"Ge5": 0.12, "P91": -0.16, "mean of all atoms": 0.03}, "gap_eV": {"r²SCAN+rVV10": 1.18, "HSE06-D3(BJ)": 1.55}, "band_edges_from_the_vacuum_eV": {"r²SCAN+rVV10": {"highest_filled": -5.81, "lowest_empty": -4.63}, "HSE06-D3(BJ)": {"highest_filled": -6.05, "lowest_empty": -4.5}}, "dipole_e_Å": -0.86}, {"state": "the leaving gas", "is": "a molecule of SiH₃Cl", "lengths_Å": {"Si92–Cl89": 2.05}, "stiff_vibrations_per_cm": [2246, 2256, 2257], "bonded_neighbours_Å": {"Cl89": "Si92 2.05", "Si92": "H95 1.48, H94 1.48, H93 1.48, Cl89 2.05"}, "loewdin_charges_e": {"Cl89": -0.26, "Si92": 0.8, "mean of all atoms": 0.06}, "homo_lumo_gap_eV": {"r²SCAN+rVV10": 7.31, "HSE06-D3(BJ)": 7.88}}]}, "structures": {"about": "Positions in Å of the reacting groups and the atoms that hold them, with the vacuum along +z. The slab is periodic in its plane, so two bonded atoms may be printed a cell apart. The minima and saddles are r²SCAN+rVV10's.", "the path's start": "Ge5 2.01 5.77 18.11; Ge14 2.01 3.46 17.33; Ge17 0.01 6.93 17.33; Ge18 4.01 6.93 17.32; Cl89 2.03 5.77 20.26; P91 4.20 6.79 23.15; Si92 3.14 7.39 25.03; H93 3.93 7.14 26.26; H94 2.81 8.83 24.95; H95 1.87 6.61 25.10; Si96 6.20 7.69 23.65; H97 7.21 7.17 22.69; H98 6.10 9.16 23.50; H99 6.65 7.37 25.03; Si100 4.67 4.68 23.76; H101 5.79 4.18 22.92; H102 5.06 4.56 25.19; H103 3.47 3.85 23.51", "the saddle": "Ge5 2.09 5.87 18.50; Ge14 2.06 3.54 17.59; Ge17 0.03 6.90 17.55; Ge18 3.97 6.93 17.30; Cl89 -0.37 4.52 20.36; P91 2.03 6.16 20.90; Si92 -0.23 6.15 21.94; H93 0.61 6.65 23.08; H94 -0.86 7.30 21.28; H95 -1.23 5.36 22.72; Si96 3.30 7.35 22.37; H97 4.75 7.39 22.10; H98 2.70 8.68 22.59; H99 3.07 6.51 23.58; Si100 2.51 4.15 21.84; H101 3.92 4.12 22.29; H102 1.60 4.09 23.01; H103 2.18 3.08 20.88", "the path's end": "Ge5 2.03 5.81 18.42; Ge14 2.04 3.51 17.53; Ge17 0.07 6.88 17.36; Ge18 3.98 6.91 17.38; Cl89 -2.03 3.59 23.24; P91 1.35 5.83 20.65; Si92 -1.20 5.29 24.05; H93 -0.06 4.90 24.91; H94 -0.74 6.16 22.95; H95 -2.23 5.99 24.85; Si96 2.52 7.06 22.14; H97 3.99 6.97 22.01; H98 2.05 8.46 22.22; H99 2.11 6.34 23.37; Si100 2.19 3.96 21.58; H101 3.56 4.16 22.11; H102 1.27 3.64 22.70; H103 2.17 2.89 20.57"}, "notes_on_the_results": {"doubts": ["Ge5–Cl89 parted between the path's start and intermediate 1, where no saddle was located, so the saddles given are those of other parts of the step.", "Intermediate 1 lies 1.44 eV above the path's start. No path up to it was converged, so a higher saddle may lie there."]}, "run_times": ["relaxations with the learned potential PET-MAD and D3(BJ) (90 atoms): 25 s on 8 vCPUs (AMD EPYC).", "search for the step's paths with the learned potential PET-MAD and D3(BJ) (103 atoms): 4,788 s on 16 vCPUs (AMD EPYC).", "r²SCAN+rVV10 relaxation in our DFT code, with the learned potential PET-MAD choosing the steps, 5 runs (90 to 103 atoms): 63 to 1,180 s each on 16 vCPUs (AMD EPYC, Intel Xeon).", "r²SCAN+rVV10 single point in our DFT code, with a search for lower electronic states, 9 runs (90 to 103 atoms): 148 to 462 s each on 16 vCPUs (AMD EPYC, AMD EPYC 9755, Intel Xeon).", "r²SCAN+rVV10 relaxation of a molecule in our DFT code, with the learned potential PET-MAD choosing the steps, 2 runs (5 to 13 atoms): 33 s each on 8 vCPUs (AMD EPYC, Intel Xeon).", "r²SCAN+rVV10 single point of a molecule in our DFT code, with a search for lower electronic states, 2 runs (5 to 13 atoms): 21 to 25 s each on 8 vCPUs (AMD EPYC).", "r²SCAN+rVV10 search for saddles and their ends in our DFT code, with the learned potential PET-MAD choosing the steps (103 atoms): 3,802 s on 16 vCPUs (Intel Xeon).", "rev-vdW-DF2 single point of a molecule in our DFT code, with a search for lower electronic states, 2 runs (5 to 13 atoms): 19 to 22 s each on 8 vCPUs (AMD EPYC, AMD EPYC 9755).", "RPBE single point of a molecule in our DFT code, with a search for lower electronic states, 2 runs (5 to 13 atoms): 9 to 13 s each on 8 vCPUs (AMD EPYC).", "HSE06-D3(BJ) single point of a molecule in our DFT code, with a search for lower electronic states, 2 runs (5 to 13 atoms): 27 to 38 s each on 8 vCPUs (AMD EPYC, Intel Xeon).", "rev-vdW-DF2 single point in our DFT code, with a search for lower electronic states (90 atoms): 441 s on 16 vCPUs (AMD EPYC 9755).", "RPBE single point in our DFT code, with a search for lower electronic states (90 atoms): 308 s on 16 vCPUs (Intel Xeon).", "HSE06-D3(BJ) single point in our DFT code, with a search for lower electronic states (90 atoms): 1,085 s on 16 vCPUs (Intel Xeon).", "rev-vdW-DF2 single points on 4 structures in our DFT code, with a search for lower electronic states (103 atoms): 986 s on 16 vCPUs (AMD EPYC).", "RPBE single points on 4 structures in our DFT code, with a search for lower electronic states (103 atoms): 1,006 s on 16 vCPUs (Intel Xeon).", "HSE06-D3(BJ) single points on 4 structures in our DFT code, with a search for lower electronic states (103 atoms): 116 s on one H100.", "r²SCAN+rVV10 force constants by finite differences in our DFT code, 5 runs (90 to 103 atoms): 986 to 3,527 s each on 16 vCPUs (AMD EPYC, Intel Xeon, Intel Xeon 6975P-C).", "r²SCAN+rVV10 force constants by finite differences in our DFT code, 2 runs (5 to 13 atoms): 80 to 356 s each on 8 vCPUs (AMD EPYC).", "single points of a molecule or a capped cluster in HSE06-D3(BJ), ωB97M-V, r²SCAN+rVV10, in a triple-zeta basis, in our DFT code, 7 runs (5 to 27 atoms): 7 to 90 s each on 8 vCPUs (AMD EPYC, Intel Xeon).", "CCSD(T) of a molecule or a capped cluster in a triple-zeta basis, with MP2 in a quadruple-zeta one, in our DFT code (14 atoms): 51 s on 16 vCPUs (AMD EPYC).", "CCSD(T) of a molecule or a capped cluster in a triple-zeta basis, with MP2 in a quadruple-zeta one, in our DFT code, 2 runs (5 to 13 atoms): 11 to 51 s each on 8 vCPUs (AMD EPYC, Intel Xeon).", "CCSD(T) of a molecule or a capped cluster in a triple-zeta basis, with MP2 in a quadruple-zeta one, in our DFT code, 4 runs (22 to 27 atoms): 75 to 193 s each on 32 vCPUs (AMD EPYC)."]}